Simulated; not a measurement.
{"material": "amorphous Si₇₁P₂₉ oxide", "family": "silicate glasses and oxynitrides", "design": {"base": "Si", "second": "P", "second_percent": 29, "third": null, "third_percent": 0, "fourth": null, "fourth_percent": 0, "nitrogen": 0}, "nominal_atomic_percent": {"O": 68.2, "P": 9.22, "Si": 22.58}, "method": "One cell of this glass, which learned potentials quenched from the melt and DFT then relaxed. One cell's values scatter about the glass's. Springs kept the hot anions from pairing. So fast a quench leaves more disorder than a real glass has, and the composition may really crystallise or unmix. VASP then calculated the cells in r²SCAN+rVV10 at one k-point, without spin. A cell counts as relaxed if no force is over 0.15 eV/Å. A learned potential proposes how the ions follow a strain or a field, and directions in which it slides are pinned. That can leave one cell's modulus a fifth too high. The moduli are Voigt's averages, an upper bound. Neighbours are counted within 1.32 times the cation's usual distance to its three nearest anions, and their means are over the cations. The mean bond length averages each kind of bond's median. The formation energy is from the elements' crystals and molecules, whose runs had their own cutoff and k-meshes, with no correction. The electrons' responses are plain r²SCAN's. The spectrum is of independent electrons on a finer mesh, with the empty bands raised by HSE06's shift. Tauc's line is fitted where α is 30,000 to 200,000 per cm, and no gap is given where it ends well below the cells' lowest transitions. The index is at 633 nm, from ε∞ in a finite field, with that spectrum's dispersion.", "check_against_measurements": {"summary": "Against measurements on dense films and bulk glasses of oxides and oxynitrides, this method's mean error, and its root-mean-square error in a change, were: density 1% low and 5% (45 cases); Young's modulus 18% low and 21% (29 cases); index 1% high and 3% (34 cases); dielectric constant κ 3% low and 37% (76 cases); Tauc gap 13% low and 23% (31 cases, and 1 with no value). Over amorphous materials of all sorts, they were 1% high and 2% for 50 bond lengths, and 1% high and 13% for 53 coordination numbers. No formation energy or thermal conductivity was compared.", "properties": {"density": {"bar": "met", "least_change_taken_as_resolved": "12%"}, "Young's modulus": {"bar": "missed, with an error in a change of 21% (23% among films), against a bar of 11% and 64% for predicting no change", "least_change_taken_as_resolved": "26%"}, "refractive index": {"bar": "missed, with an error in a change of 4.1% among films, against a bar of 3.5% and 19% for predicting no change", "least_change_taken_as_resolved": "7%"}, "dielectric constant κ": {"bar": "missed, with an error in a change of 37% (45% among films), against a bar of 15% and 90% for predicting no change", "least_change_taken_as_resolved": "57%"}, "Tauc gap": {"bar": "missed, with an error in a change of 23%, against a bar of 9% and 39% for predicting no change", "least_change_taken_as_resolved": "26%"}, "mean bond length": {"bar": "missed, with an error in a change of 2.7% among films, against a bar of 2% and 22% for predicting no change", "least_change_taken_as_resolved": "4%"}, "mean coordination number": {"bar": "missed, with an error in a change of 13% (15% among films), against a bar of 10% and 69% for predicting no change", "least_change_taken_as_resolved": "17%"}}}, "atoms_in_the_cell": {"O": 71, "P": 10, "Si": 23}, "density_g_per_cm3": 2.338, "youngs_modulus_gpa": 64.231, "mean_coordination": 4.0, "mean_bond_length_angstrom": 1.598, "formation_energy_ev_per_atom": -2.746, "static_dielectric_constant": 4.257, "refractive_index": 1.487, "tauc_gap_ev": 7.915, "bulk_modulus_gpa": 41.266, "shear_modulus_gpa": 25.887, "electronic_dielectric_constant": 2.186, "hse06_gap_between_levels_at_gamma_ev": 5.182, "failures": [], "structure_from_the_learned_potential": {"cubic_cell_side_angstrom": 11.411, "positions_angstrom": {"O": [[0.435, 3.329, 6.942], [1.085, 8.748, 10.811], [10.378, 5.626, 4.105], [6.706, 3.677, 2.039], [3.063, 6.905, 4.659], [8.964, 3.635, 3.237], [4.469, 4.036, 0.793], [6.257, 9.34, 0.29], [10.773, 6.886, 6.135], [2.449, 4.943, 6.231], [3.884, 9.476, 4.772], [2.786, 2.341, 6.677], [1.593, 8.808, 2.686], [4.308, 4.557, 4.418], [11.133, 9.91, 1.39], [11.257, 10.953, 10.351], [9.401, 2.809, 8.04], [1.948, 11.048, 0.496], [3.816, 8.427, 0.46], [5.183, 2.674, 6.115], [10.147, 6.458, 10.864], [6.822, 7.399, 7.615], [11.084, 9.52, 6.424], [11.248, 4.245, 2.066], [1.79, 6.391, 9.899], [2.681, 8.587, 8.746], [9.626, 4.694, 6.273], [11.12, 7.466, 1.642], [2.426, 4.119, 8.607], [7.85, 10.673, 2.711], [0.16, 0.301, 7.81], [1.719, 4.771, 3.779], [8.671, 8.244, 0.802], [8.644, 1.575, 10.249], [4.199, 0.46, 5.879], [6.519, 4.819, 10.777], [0.301, 0.296, 5.17], [6.489, 0.9, 0.041], [4.609, 7.871, 2.733], [9.938, 2.201, 5.581], [2.839, 6.337, 1.591], [10.578, 8.9, 3.658], [9.852, 0.763, 3.379], [9.098, 5.812, 1.754], [0.472, 2.435, 3.792], [5.789, 5.203, 6.49], [11.192, 2.075, 9.762], [8.329, 6.6, 5.321], [5.534, 7.531, 5.205], [2.279, 2.955, 2.022], [9.433, 4.08, 10.375], [9.221, 8.302, 7.72], [6.899, 3.756, 4.581], [4.136, 5.418, 10.182], [10.945, 5.245, 8.77], [4.434, 9.671, 7.354], [7.529, 1.668, 3.426], [2.079, 0.706, 9.546], [8.431, 10.682, 11.088], [2.094, 4.018, 11.116], [7.777, 8.471, 9.812], [4.346, 7.182, 7.521], [4.602, 1.375, 8.229], [3.514, 1.747, 0.079], [4.166, 10.742, 10.612], [8.753, 1.182, 1.256], [2.101, 10.424, 6.542], [5.246, 6.432, 0.812], [0.273, 7.942, 8.394], [8.559, 6.042, 9.025], [5.028, 8.572, 9.521]], "P": [[4.125, 8.49, 8.29], [4.217, 1.707, 6.867], [8.465, 0.572, 2.716], [5.203, 5.092, 11.316], [9.664, 6.019, 5.443], [7.925, 0.739, 11.352], [0.119, 8.785, 2.541], [9.841, 5.451, 9.714], [7.446, 3.246, 3.201], [3.993, 7.213, 1.449]], "Si": [[0.652, 10.151, 0.111], [2.961, 0.38, 10.881], [3.09, 3.175, 0.662], [9.686, 2.64, 9.615], [9.918, 4.862, 2.741], [2.563, 4.996, 9.936], [4.833, 9.353, 10.996], [3.614, 10.369, 6.071], [10.244, 3.277, 6.748], [1.382, 7.873, 9.522], [2.877, 5.308, 4.719], [4.231, 7.96, 4.319], [1.975, 3.708, 7.138], [9.741, 7.055, 0.944], [1.091, 3.606, 2.881], [8.101, 7.546, 8.558], [7.802, 9.184, 11.252], [0.468, 0.658, 9.355], [5.751, 6.799, 6.617], [10.7, 8.162, 7.145], [5.519, 4.075, 5.368], [10.839, 1.439, 4.481], [0.543, 10.85, 6.489]]}}, "structure_relaxed_by_dft": {"cubic_cell_side_angstrom": 11.41, "positions_angstrom": {"O": [[0.428, 3.306, 6.956], [1.074, 8.737, 10.8], [10.37, 5.632, 4.092], [6.721, 3.648, 2.008], [3.048, 6.911, 4.675], [8.955, 3.643, 3.24], [4.471, 4.042, 0.796], [6.256, 9.332, 0.281], [10.774, 6.883, 6.121], [2.429, 4.93, 6.224], [3.87, 9.482, 4.78], [2.782, 2.333, 6.676], [1.609, 8.796, 2.684], [4.292, 4.562, 4.407], [11.145, 9.905, 1.403], [11.263, 10.957, 10.363], [9.39, 2.824, 8.049], [1.971, 11.022, 0.483], [3.808, 8.427, 0.458], [5.165, 2.678, 6.105], [10.159, 6.462, 10.865], [6.814, 7.389, 7.616], [11.091, 9.526, 6.426], [11.236, 4.238, 2.048], [1.794, 6.38, 9.894], [2.674, 8.568, 8.736], [9.648, 4.69, 6.253], [11.122, 7.467, 1.656], [2.431, 4.107, 8.606], [7.876, 10.668, 2.7], [0.157, 0.31, 7.816], [1.706, 4.792, 3.764], [8.687, 8.258, 0.784], [8.643, 1.582, 10.257], [4.211, 0.461, 5.907], [6.52, 4.845, 10.79], [0.32, 0.307, 5.173], [6.496, 0.919, 0.062], [4.58, 7.861, 2.731], [9.925, 2.183, 5.591], [2.818, 6.335, 1.573], [10.602, 8.901, 3.675], [9.862, 0.769, 3.375], [9.09, 5.817, 1.743], [0.457, 2.469, 3.816], [5.789, 5.196, 6.474], [11.187, 2.082, 9.772], [8.33, 6.584, 5.333], [5.522, 7.531, 5.197], [2.277, 2.952, 2.032], [9.431, 4.094, 10.384], [9.215, 8.297, 7.695], [6.876, 3.744, 4.547], [4.137, 5.413, 10.186], [10.948, 5.245, 8.78], [4.432, 9.657, 7.365], [7.548, 1.663, 3.417], [2.08, 0.714, 9.55], [8.425, 10.694, 11.081], [2.1, 4.0, 11.115], [7.781, 8.492, 9.794], [4.34, 7.169, 7.514], [4.601, 1.417, 8.244], [3.524, 1.734, 0.099], [4.171, 10.73, 10.579], [8.769, 1.18, 1.254], [2.107, 10.435, 6.568], [5.226, 6.434, 0.82], [0.26, 7.928, 8.389], [8.568, 6.054, 9.034], [5.014, 8.537, 9.521]], "P": [[4.116, 8.47, 8.287], [4.216, 1.716, 6.877], [8.483, 0.57, 2.71], [5.2, 5.099, 11.32], [9.669, 6.016, 5.434], [7.928, 0.749, 11.355], [0.135, 8.782, 2.558], [9.846, 5.46, 9.719], [7.447, 3.236, 3.183], [3.968, 7.212, 1.443]], "Si": [[0.662, 10.138, 0.117], [2.977, 0.377, 10.873], [3.097, 3.167, 0.672], [9.68, 2.652, 9.624], [9.911, 4.865, 2.728], [2.563, 4.984, 9.936], [4.83, 9.341, 10.985], [3.617, 10.372, 6.086], [10.237, 3.269, 6.75], [1.373, 7.859, 9.513], [2.86, 5.313, 4.717], [4.212, 7.966, 4.318], [1.968, 3.696, 7.14], [9.749, 7.063, 0.946], [1.084, 3.616, 2.878], [8.098, 7.551, 8.548], [7.803, 9.19, 11.242], [0.468, 0.664, 9.363], [5.751, 6.793, 6.606], [10.699, 8.162, 7.131], [5.507, 4.07, 5.352], [10.841, 1.441, 4.488], [0.548, 10.857, 6.496]]}}, "run_times": ["melt and quench on the learned potential PET-MAD-S 1.6 (with VASP's single points, to correct its pressure), 6 runs (97 to 104 atoms): 5,704 to 8,629 s each on 4 vCPUs (AMD EPYC, Intel Xeon).", "r²SCAN+rVV10 relaxation in VASP, 6 runs (97 to 104 atoms): 290 to 1,538 s each on 16 vCPUs (AMD EPYC, Intel Xeon).", "r²SCAN response to a field in VASP, 4 runs (97 to 104 atoms): 677 to 1,994 s each on 16 vCPUs (AMD EPYC, Intel Xeon).", "r²SCAN response to a field in VASP (again, by damped steps, as the Born charges had missed their sum rule), 2 runs (104 atoms): 1,597 to 2,429 s each on 16 vCPUs (AMD EPYC, Intel Xeon).", "r²SCAN+rVV10 force constants in VASP, 4 runs (97 to 104 atoms): 502 to 667 s each on 16 vCPUs (AMD EPYC, Intel Xeon).", "r²SCAN+rVV10 elastic constants in VASP, 6 runs (97 to 104 atoms): 798 to 1,339 s each on 16 vCPUs (AMD EPYC, Intel Xeon).", "HSE06 levels in VASP, 4 runs (97 to 104 atoms): 146 to 221 s each on 16 vCPUs (AMD EPYC, Intel Xeon).", "r²SCAN optical spectrum in VASP, 4 runs (97 to 104 atoms): 386 to 609 s each on 16 vCPUs (AMD EPYC)."]}